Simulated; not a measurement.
{"formula": "FeCo2", "space_group": "Cmcm", "property": "magnetic ground state among collinear orders", "method": {"name": "r²SCAN", "program": "dft", "known_error": "On metals of V to Ni other than oxides and halides in our tests, it told rightly whether a magnet has a net moment or is an antiferromagnet in 82 of 96, made strong magnets' net moments 14% too large on average, and gave moments to 13 of 22 that have no magnetic order. Its competing phases and elements may have used any of our builds. Put on one zero, their energies agreed within 0.13 meV per atom in nine of ten, but about one magnetic run in fifty ended in another state."}, "notes": ["The moments are spins alone, and a site's is that within a sphere whose radius is about 0.4 of its atom's shortest bond.", "A label such as Co1 counts that element's sites, in the structure's order.", "Moments that are too large can reverse the polarisation's sign, as they do in iron.", "r²SCAN puts the magnetic metals Cr, Fe and Co too low in energy beside many of their compounds, so one that has been made can seem unstable, most of all where that element is among its competing phases.", "In our tests r²SCAN made most magnetic metals' net moments too large, a few by over half. A weak moment can be several times too large, and even a large one may not be real."], "caution": "Some of these results are doubtful; see the notes after them.", "structure": {"cell": {"a": 3.989, "b": 12.029, "c": 2.811}, "sites": [["Fe", "4c", 0, 0.0854, 0.25], ["Co", "4c", 0, 0.4173, 0.25], ["Co", "4c", 0, 0.7506, 0.25]], "relaxed_in": "r²SCAN", "starting_structure": "a calculated one from the Alexandria database"}, "values": {"magnetic_order": "ferromagnetic", "kind_of_order_is_decided_in_this_method": true, "net_moment_μB_per_formula_unit": 6.65, "magnetisation_T": 2.3, "site_moments_μB": {"Fe": 2.95, "Co1": 2.02, "Co2": 2.04}, "spin_polarisation_at_fermi_level_percent": -60, "list_of_orders": [{"order": "parallel spins", "energy_meV_per_magnetic_atom": 0}, {"order": "spins opposed in none of the Co2–Fe pairs at 2.42 Å, all of the Co1–Co1 pairs at 2.44 Å, none of the Co1–Fe pairs at 2.44 Å and none of the Co2–Co2 pairs at 2.44 Å", "energy_meV_per_magnetic_atom": 160}, {"order": "spins opposed in none of the Co2–Fe pairs at 2.42 Å, none of the Co1–Co1 pairs at 2.44 Å, none of the Co1–Fe pairs at 2.44 Å and all of the Co2–Co2 pairs at 2.44 Å", "energy_meV_per_magnetic_atom": 218}, {"order": "spins opposed in all of the Co2–Fe pairs at 2.42 Å, none of the Co1–Co1 pairs at 2.44 Å, none of the Co1–Fe pairs at 2.44 Å and all of the Co2–Co2 pairs at 2.44 Å", "energy_meV_per_magnetic_atom": 272}, {"order": "Co opposed to Fe (spins opposed in all of the Co2–Fe pairs at 2.42 Å, none of the Co1–Co1 pairs at 2.44 Å, all of the Co1–Fe pairs at 2.44 Å and none of the Co2–Co2 pairs at 2.44 Å)", "energy_meV_per_magnetic_atom": 455}]}, "ground_state": {"method": "r²SCAN", "program": "dft", "energy_above_hull_meV_per_atom": 41}, "notes_on_the_results": {"notes": ["By their coarse meshes of k-points, the list's energies can be several meV off.", "The polarisation is averaged over about 0.1 eV, and is negative since it favours the minority spin.", "Another structure of this formula, one from Alexandria in space group P4/mmm, lies 29 meV per atom below the crystal.", "This is the lowest state found from 34 collinear starts. The list's distances and energies, per Fe or Co atom, are from rougher runs with fewer k-points, on the structure relaxed from parallel spins. With the two compared states relaxed and with the full k-points, the best other state lies 151 meV per Fe or Co atom higher. The list leaves out further states, from +264 up."]}}